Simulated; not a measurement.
{"material": "amorphous Si₆₉Zr₁₇Ba₁₄ oxide", "family": "silicate glasses and oxynitrides", "design": {"base": "Si", "second": "Zr", "second_percent": 17, "third": "Ba", "third_percent": 14, "fourth": null, "fourth_percent": 0, "nitrogen": 0}, "nominal_atomic_percent": {"Ba": 4.9, "O": 65.03, "Si": 24.13, "Zr": 5.94}, "method": "One cell of this glass, which learned potentials quenched from the melt and DFT then relaxed. One cell's values scatter about the glass's. Springs kept the hot anions from pairing. So fast a quench leaves more disorder than a real glass has, and the composition may really crystallise or unmix. VASP then calculated the cells in r²SCAN+rVV10 at one k-point, without spin. A cell counts as relaxed if no force is over 0.15 eV/Å. A learned potential proposes how the ions follow a strain or a field, and directions in which it slides are pinned. That can leave one cell's modulus a fifth too high. The moduli are Voigt's averages, an upper bound. Neighbours are counted within 1.32 times the cation's usual distance to its three nearest anions, and their means are over the cations. The mean bond length averages each kind of bond's median. The formation energy is from the elements' crystals and molecules, whose runs had their own cutoff and k-meshes, with no correction. The electrons' responses are plain r²SCAN's. The spectrum is of independent electrons on a finer mesh, with the empty bands raised by HSE06's shift. Tauc's line is fitted where α is 30,000 to 200,000 per cm, and no gap is given where it ends well below the cells' lowest transitions. The index is at 633 nm, from ε∞ in a finite field, with that spectrum's dispersion.", "check_against_measurements": {"summary": "Against measurements on dense films and bulk glasses of oxides and oxynitrides, this method's mean error, and its root-mean-square error in a change, were: density 1% low and 5% (45 cases); Young's modulus 18% low and 21% (29 cases); index 1% high and 3% (34 cases); dielectric constant κ 3% low and 37% (76 cases); Tauc gap 13% low and 23% (31 cases, and 1 with no value). Over amorphous materials of all sorts, they were 1% high and 2% for 50 bond lengths, and 1% high and 13% for 53 coordination numbers. No formation energy or thermal conductivity was compared.", "properties": {"density": {"bar": "met", "least_change_taken_as_resolved": "12%"}, "Young's modulus": {"bar": "missed, with an error in a change of 21% (23% among films), against a bar of 11% and 64% for predicting no change", "least_change_taken_as_resolved": "26%"}, "refractive index": {"bar": "missed, with an error in a change of 4.1% among films, against a bar of 3.5% and 19% for predicting no change", "least_change_taken_as_resolved": "7%"}, "dielectric constant κ": {"bar": "missed, with an error in a change of 37% (45% among films), against a bar of 15% and 90% for predicting no change", "least_change_taken_as_resolved": "57%"}, "Tauc gap": {"bar": "missed, with an error in a change of 23%, against a bar of 9% and 39% for predicting no change", "least_change_taken_as_resolved": "26%"}, "mean bond length": {"bar": "missed, with an error in a change of 2.7% among films, against a bar of 2% and 22% for predicting no change", "least_change_taken_as_resolved": "4%"}, "mean coordination number": {"bar": "missed, with an error in a change of 13% (15% among films), against a bar of 10% and 69% for predicting no change", "least_change_taken_as_resolved": "17%"}}}, "atoms_in_the_cell": {"Ba": 5, "O": 65, "Si": 24, "Zr": 6}, "density_g_per_cm3": 3.238, "youngs_modulus_gpa": 55.707, "mean_coordination": 4.714, "mean_bond_length_angstrom": 1.991, "formation_energy_ev_per_atom": -3.151, "static_dielectric_constant": 7.713, "refractive_index": 1.622, "tauc_gap_ev": 6.325, "bulk_modulus_gpa": 37.858, "shear_modulus_gpa": 22.198, "electronic_dielectric_constant": 2.586, "hse06_gap_between_levels_at_gamma_ev": 5.535, "failures": [], "structure_from_the_learned_potential": {"cubic_cell_side_angstrom": 11.537, "positions_angstrom": {"Ba": [[10.338, 11.392, 8.216], [0.792, 5.523, 9.507], [2.912, 8.668, 1.11], [0.668, 11.512, 4.089], [5.436, 11.235, 7.872]], "O": [[6.648, 8.677, 10.246], [4.116, 0.395, 1.707], [5.307, 8.638, 1.082], [0.705, 9.075, 8.294], [7.111, 4.919, 9.419], [2.564, 5.651, 5.185], [9.293, 7.255, 6.504], [8.339, 7.237, 0.408], [2.031, 4.073, 7.39], [8.437, 3.067, 2.819], [10.571, 2.298, 4.237], [5.197, 10.717, 11.048], [1.328, 1.16, 8.928], [9.672, 5.99, 9.623], [9.591, 5.001, 0.885], [1.964, 8.054, 10.229], [7.379, 5.431, 2.104], [10.138, 9.522, 2.235], [9.086, 9.048, 8.487], [4.805, 5.965, 3.952], [5.097, 6.524, 9.731], [7.866, 9.187, 3.791], [4.675, 1.259, 4.268], [5.214, 4.278, 11.109], [11.09, 8.148, 4.342], [10.794, 2.721, 1.692], [9.613, 4.555, 5.319], [0.394, 5.974, 6.648], [0.671, 4.935, 1.035], [2.186, 2.066, 4.954], [6.483, 2.735, 7.262], [3.038, 9.42, 6.097], [2.996, 0.613, 10.948], [4.73, 4.196, 8.482], [8.872, 2.838, 8.568], [9.434, 0.627, 2.62], [3.153, 7.985, 3.908], [0.927, 10.553, 10.477], [7.022, 6.956, 4.82], [0.386, 7.453, 1.927], [10.836, 3.629, 10.713], [6.711, 4.278, 4.287], [7.641, 3.126, 11.384], [7.588, 10.119, 0.591], [5.976, 3.23, 1.896], [5.394, 1.725, 11.32], [4.414, 3.381, 5.801], [2.515, 6.003, 2.524], [5.847, 5.334, 6.454], [2.618, 6.676, 7.631], [5.398, 9.022, 4.937], [0.445, 0.341, 6.378], [7.26, 7.337, 8.289], [7.445, 9.14, 6.37], [7.809, 0.542, 7.897], [3.009, 10.552, 8.873], [4.834, 8.644, 8.265], [3.707, 10.48, 3.68], [9.473, 6.927, 2.764], [8.766, 2.145, 6.055], [11.207, 2.927, 6.738], [3.58, 1.182, 6.832], [10.838, 8.454, 10.554], [6.366, 11.278, 2.935], [0.126, 5.443, 3.648]], "Si": [[9.76, 2.182, 2.834], [6.948, 8.568, 4.919], [8.335, 8.19, 7.341], [0.678, 9.005, 9.92], [10.637, 8.116, 2.807], [6.095, 5.64, 4.886], [7.123, 3.971, 2.77], [5.36, 3.879, 7.013], [3.83, 9.223, 4.721], [3.259, 6.347, 3.939], [6.179, 9.491, 0.091], [3.736, 1.949, 5.409], [7.957, 2.064, 7.461], [10.885, 4.01, 0.729], [1.961, 5.509, 6.679], [0.877, 5.915, 2.351], [5.538, 4.959, 9.677], [2.075, 11.533, 9.746], [4.831, 0.093, 3.155], [4.442, 0.491, 0.122], [6.091, 3.099, 0.274], [8.681, 6.19, 1.559], [10.057, 3.05, 5.633], [5.888, 7.775, 9.084]], "Zr": [[2.731, 8.677, 7.961], [10.578, 6.308, 5.268], [9.021, 7.74, 10.135], [1.432, 1.952, 6.988], [8.811, 4.102, 10.05], [8.261, 10.527, 2.402]]}}, "structure_relaxed_by_dft": {"cubic_cell_side_angstrom": 11.477, "positions_angstrom": {"Ba": [[10.239, 11.372, 8.359], [0.78, 5.516, 9.455], [3.037, 8.54, 1.086], [0.519, 11.303, 4.141], [5.398, 11.139, 7.676]], "O": [[6.605, 8.567, 10.192], [4.1, 0.443, 1.667], [5.439, 8.606, 1.175], [0.67, 9.075, 8.304], [7.013, 4.864, 9.318], [2.582, 5.579, 5.142], [9.295, 7.269, 6.484], [8.311, 7.243, 0.526], [1.992, 4.057, 7.353], [8.385, 2.988, 2.803], [10.532, 2.296, 4.222], [5.135, 10.601, 10.998], [1.287, 1.193, 8.899], [9.576, 6.027, 9.62], [9.605, 5.013, 0.969], [1.981, 8.024, 10.188], [7.367, 5.392, 2.177], [10.108, 9.455, 2.147], [8.986, 9.016, 8.508], [4.833, 5.924, 3.914], [5.02, 6.467, 9.674], [7.844, 9.122, 3.738], [4.634, 1.205, 4.256], [5.144, 4.229, 11.069], [11.149, 8.19, 4.289], [10.735, 2.667, 1.651], [9.526, 4.578, 5.224], [0.373, 5.957, 6.559], [0.722, 4.857, 0.996], [2.1, 1.998, 4.908], [6.379, 2.679, 7.217], [3.008, 9.426, 6.026], [3.056, 0.73, 10.82], [4.619, 4.11, 8.454], [8.784, 2.809, 8.504], [9.433, 0.568, 2.643], [3.144, 7.91, 3.884], [0.992, 10.541, 10.495], [7.022, 6.906, 4.855], [0.418, 7.383, 1.859], [10.737, 3.626, 10.633], [6.696, 4.212, 4.335], [7.637, 3.216, 11.377], [7.631, 10.119, 0.452], [5.929, 3.211, 1.92], [5.518, 1.666, 11.259], [4.32, 3.341, 5.746], [2.561, 5.934, 2.471], [5.747, 5.293, 6.453], [2.582, 6.667, 7.563], [5.38, 8.971, 4.929], [0.299, 0.36, 6.416], [7.16, 7.282, 8.163], [7.444, 9.132, 6.327], [7.756, 0.511, 7.812], [2.989, 10.531, 8.8], [4.763, 8.598, 8.222], [3.711, 10.376, 3.57], [9.477, 6.896, 2.859], [8.655, 2.186, 5.971], [11.089, 2.982, 6.723], [3.499, 1.154, 6.795], [10.797, 8.475, 10.586], [6.351, 11.22, 2.859], [0.176, 5.41, 3.617]], "Si": [[9.73, 2.139, 2.82], [6.938, 8.524, 4.892], [8.291, 8.158, 7.323], [0.701, 9.0, 9.935], [10.652, 8.086, 2.762], [6.084, 5.594, 4.9], [7.091, 3.919, 2.809], [5.252, 3.822, 6.975], [3.815, 9.167, 4.666], [3.279, 6.274, 3.901], [6.199, 9.441, 0.078], [3.652, 1.902, 5.362], [7.873, 2.041, 7.385], [10.839, 3.976, 0.718], [1.935, 5.484, 6.62], [0.92, 5.848, 2.301], [5.446, 4.896, 9.619], [2.09, 0.051, 9.695], [4.811, 0.088, 3.095], [4.464, 0.502, 0.089], [6.081, 3.093, 0.298], [8.666, 6.164, 1.646], [9.97, 3.074, 5.582], [5.827, 7.705, 9.006]], "Zr": [[2.676, 8.669, 7.895], [10.506, 6.319, 5.177], [8.973, 7.778, 10.191], [1.352, 1.953, 6.946], [8.74, 4.116, 9.949], [8.232, 10.452, 2.33]]}}, "run_times": ["melt and quench on the learned potential PET-MAD-S 1.6 (with VASP's single points, to correct its pressure), 6 runs (100 to 103 atoms): 5,910 to 16,957 s each on 4 vCPUs (AMD EPYC).", "r²SCAN+rVV10 relaxation in VASP, 6 runs (100 to 103 atoms): 210 to 1,277 s each on 16 vCPUs (AMD EPYC, Intel Xeon).", "r²SCAN response to a field in VASP, 4 runs (100 atoms): 1,305 to 2,478 s each on 16 vCPUs (AMD EPYC, Intel Xeon).", "r²SCAN response to a field in VASP (again, by damped steps, as the Born charges had missed their sum rule) (100 atoms): 3,129 s on 16 vCPUs (AMD EPYC).", "r²SCAN+rVV10 force constants in VASP, 4 runs (100 atoms): 407 to 631 s each on 16 vCPUs (AMD EPYC, Intel Xeon).", "r²SCAN+rVV10 elastic constants in VASP, 6 runs (100 to 103 atoms): 548 to 2,102 s each on 16 vCPUs (AMD EPYC).", "HSE06 levels in VASP, 4 runs (100 atoms): 208 to 404 s each on 16 vCPUs (AMD EPYC, Intel Xeon).", "r²SCAN optical spectrum in VASP, 4 runs (100 atoms): 624 to 1,015 s each on 16 vCPUs (AMD EPYC, Intel Xeon)."]}